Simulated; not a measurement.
{"formula": "La4Ru2Au", "space_group": "Cc", "property": "Mössbauer parameters", "of": {"nucleus": "99Ru"}, "method": {"name": "r²SCAN", "program": "dft", "known_error": "In our tests its isomer shifts missed 11 measured ones by 0.06 mm/s on average, of a range of 1.9."}, "notes": ["The parameters are for atoms at rest. Velocities are for the γ ray of 89.4 keV. The coupling is eQVzz, for the excited level's tabulated quadrupole moment Q of +231 mb (Stone, IAEA, INDC(NDS)-0833, 2021). A site's number counts its element's sites in the structure's order.", "The isomer shift is against Ru metal, from the density at the nucleus by a straight line that is fitted to the measured shifts of 11 sites. Four of those are complex ions, which we calculated in salts of our own choice. We haven't compared this nucleus's calculated couplings with measured ones.", "Spin–orbit coupling is left out, which can move the gradients at and beside Au. In our tests it moved some heavy elements' by next to nothing, and Bi's in Bi₂Se₃ by over half."], "structure": {"cell": {"a": 9.089, "b": 14.704, "c": 7.378, "beta": 129.4}, "sites": [["La", "4a", 0, 0.0371, 0], ["La", "4a", 0.0267, 0.4839, 0.8468], ["La", "4a", 0.0582, 0.2792, 0.1628], ["La", "4a", 0.199, 0.1822, 0.7979], ["Ru", "4a", 0.2947, 0.0845, 0.4787], ["Ru", "4a", 0.3731, 0.3481, 0.1614], ["Au", "4a", 0.2924, 0.3661, 0.7078]], "relaxed_in": "r²SCAN", "starting_structure": "a calculated one from the Alexandria database"}, "values": {"sites": {"Ru1": {"isomer_shift_mm_per_s": 0.1, "quadrupole_coupling_mm_per_s": -0.77, "Vzz_1e21_V_per_m2": -9.94, "asymmetry": 0.54, "Vzz_axis": "at 78° to its shortest bond (to La)"}, "Ru2": {"isomer_shift_mm_per_s": 0.04, "quadrupole_coupling_mm_per_s": -1.18, "Vzz_1e21_V_per_m2": -15.3, "asymmetry": 0.3, "Vzz_axis": "at 89° to its shortest bond (to La)"}}, "mean_isomer_shift_mm_per_s": 0.07}, "ground_state": {"method": "r²SCAN", "program": "dft", "energy_above_hull_meV_per_atom": 35, "magnetic_order": "none"}, "notes_on_the_results": {"notes": ["By Löwdin's projections, Ru1's d orbitals hold 7.56 electrons, and dxy + dx²−y² − (dxz + dyz)/2 − dz² is −0.08, with z along the axis of Vzz; Ru2's d orbitals hold 7.56 electrons, and dxy + dx²−y² − (dxz + dyz)/2 − dz² is −0.06, with z along the axis of Vzz. These counts move charge from anions to cations, so they compare only between sites with like neighbours, and to about 0.03 electron. A positive imbalance makes Vzz more positive, but uneven p orbitals, which aren't counted, often outweigh it."]}, "run_times": {"this_property": ["r²SCAN single point with electric field gradients, 2 runs (14 atoms): 39 s (245 k-points) and 2.0 min (540 k-points) on 16 vCPUs (Intel Xeon).", "r²SCAN single point (14 atoms, 245 k-points): 77 s on 16 vCPUs (Intel Xeon).", "Together these used 63 vCPU-minutes."]}}